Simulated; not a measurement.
{"formula": "MnPt5", "space_group": "P-62m", "property": "relaxed structure and formation energy", "method": {"name": "r²SCAN", "program": "our DFT code", "known_error": "On magnetic metals in our tests, it missed measured formation enthalpies by 0.08 eV per atom and volumes by 2% on average. Its competing phases and elements may have used any of our builds. Put on one zero, their energies agreed within 0.13 meV per atom in nine of ten, but about one magnetic run in fifty ended in another state."}, "notes": ["A learned potential took the relaxation's first steps, and DFT finished it. No distortion of lower symmetry was looked for, except any that an order of spins or orbitals brings, so the crystal may be unstable against one.", "The values with spin–orbit coupling rest on a further run, with no atom moved and the spins started along c. All the others leave it out. In our tests on six compounds, our DFT code and VASP differed by 0.01 eV per atom on average in the coupling's effect on the formation energy.", "The hull is built from a list of measured and predicted phases of these elements, in the same method. Most of those were relaxed by a learned potential and then loosely by DFT, which in a few left the potential's cell as it was.", "In our tests the cohesive energies of 22 transition metals missed by 0.4 eV per atom on average, and a compound carries its elements' errors in proportion.", "The states at the Fermi level are averaged over about 0.1 eV.", "A label such as Pt1 counts that element's sites, in the structure's order.", "The formation energy is relative to antiferromagnetic δ-Mn (lower in r²SCAN than its usual form) and fcc Pt.", "r²SCAN can give a metal moments that are too large, or that the real one lacks, and can choose the wrong order."], "caution": "Some of these results are doubtful; see the notes after them.", "structure": {"cell": {"a": 4.799, "c": 4.578}, "sites": [["Mn", "1a", 0, 0, 0], ["Pt", "2c", "1/3", "2/3", 0], ["Pt", "3g", 0.337, 0, 0.5]], "relaxed_in": "r²SCAN", "before_relaxation": {"source": "a calculated one from the Alexandria database", "space_group": "P-62m", "cell": {"a": 4.82, "c": 4.609}, "sites": [["Mn", "1a", 0, 0, 0], ["Pt", "2c", "1/3", "2/3", 0], ["Pt", "3g", 0.3342, 0, 0.5]]}}, "values": {"formation_energy_eV_per_atom": -0.255, "energy_above_hull_meV_per_atom": 101, "cohesive_energy_eV_per_atom": 5.53, "band_gap_eV": 0.0, "states_at_fermi_level_per_eV_per_atom": 1.36, "unenhanced_sommerfeld_coefficient_mJ_per_K2_per_mol_of_atoms": 3.22, "density_g_per_cm3": 18.74, "volume_Å3_per_atom": 15.21, "magnetic_order": "antiferromagnetic", "kind_of_order_is_decided_in_this_method": true, "net_moment_μB_per_formula_unit": 0.0, "formation_energy_with_spin_orbit_eV_per_atom": -0.245, "band_gap_with_spin_orbit_eV": 0.0, "states_at_fermi_level_with_spin_orbit_per_eV_per_atom": 1.31, "dimensions_of_bonding": 3, "is_polar": false, "nearest_neighbours_Å": {"Pt–Pt": 2.76, "Mn–Pt": 2.77}, "neighbours": {"Mn": "12 Pt (6 at 2.77 and 6 at 2.80 Å) [anticuboctahedron]", "Pt1": "3 Mn at 2.77 Å and 9 Pt (3 at 2.77 and 6 at 2.79 Å) [anticuboctahedron]", "Pt2": "10 Pt (4 at 2.76, 4 at 2.79 and 2 at 2.80 Å) and 2 Mn at 2.80 Å [anticuboctahedron]"}, "lowest_mixture_of_other_formulas": [{"formula": "MnPt7", "space_group": "Fm-3m", "share_of_atoms": 0.667, "formation_energy_eV_per_atom": -0.272, "structure_is_from": "OQMD"}, {"formula": "MnPt3", "space_group": "Pm-3m", "share_of_atoms": 0.333, "formation_energy_eV_per_atom": -0.515, "structure_is_from": "the Materials Project"}], "energy_above_that_mixture_meV_per_atom": 98}, "notes_on_the_results": {"notes": ["The crystal lies 101 meV per atom above another structure of this formula, one from Alexandria in space group Cmmm. That structure has a formation energy of −0.357 eV per atom and 15.1 Å³ per atom, and is listed with 6 atoms in its primitive cell. On its own mesh of k-points, that structure's gap is zero in r²SCAN.", "In its magnetic order, a distortion strains the crystal by up to 0.3%, which is averaged out in the structure that is given."]}, "run_times": {"relaxation_and_ground_state": ["The learned potential PET-OMat, first guess at the structure, which DFT may not use (6 atoms): 9 s on 4 vCPUs (AMD EPYC).", "Our DFT code, r²SCAN single point, 6 runs (spin-polarised): from 9 s (6 atoms, 5×5×5 k-mesh) to 25 s (12 atoms, 320 k-points, light settings) on 4 vCPUs, summing to 1.7 min.", "Our DFT code, r²SCAN single point, 4 runs (12 atoms, spin-polarised): from 13 s (288 k-points, light settings) to 18 s (550 k-points) on 16 vCPUs (AMD EPYC), summing to 60 s.", "Our DFT code, r²SCAN relaxation, 2 runs (spin-polarised): 12 s (6 atoms, 8×8×8 k-mesh, 4 steps) and 20 s (12 atoms, 192 k-points, 5 steps) on 16 vCPUs.", "Our DFT code, r²SCAN single point with band energies (12 atoms, 550 k-points, bands at 238 k-points, spin-polarised): 2.8 min on 16 vCPUs (Intel Xeon).", "Our DFT code, r²SCAN single point with density of states (12 atoms, 108 k-points, 864-point k-mesh for the density of states, spin-polarised): 23 s on 16 vCPUs (AMD EPYC).", "Our DFT code, r²SCAN+SOC single point with density of states (12 atoms, 108 k-points, 864-point k-mesh for the density of states): 53 s on 16 vCPUs (AMD EPYC).", "Together these used 97 vCPU-minutes."]}}